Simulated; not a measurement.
{"formula": "ZnCr2Se4", "space_group": "Fd-3m", "property": "a U for most anions' p and metals' d shells, and the gap", "method": {"name": "ACBN0, starting from the crystal as relaxed in r²SCAN", "program": "Octopus 16.4; Quantum ESPRESSO 7.5", "run_in": "PBEsol+U by ACBN0", "as_run": ["Octopus calculated a U, less its J, for each shell below, from its own orbitals and occupations by ACBN0, self-consistently in PBEsol, starting from the ground state's magnetic order, without spin–orbit coupling and with no atom moved."], "by_quantity": ["band gap: PBEsol with ACBN0's U's"], "in_general": "ACBN0 gives most anions' p shells and most metals' filled or filling d shells a U, from their Hartree–Fock energy, self-consistently in PBEsol without spin–orbit coupling. Its orbitals aren't orthogonalised, which can change gaps by 1 eV. A magnet starts from its ground state's order, and its orbitals' states aren't searched. On 67 crystals, four magnetic, our tests missed measured gaps by 0.5 eV on average, and by up to 2.4. Octopus calculates the U's and the bands, and Quantum ESPRESSO checks the gap with the same U's. Our own scripts read the gaps from them.", "caveats": ["These electrons may settle in several states, and Octopus can't search for the lowest, so the gap may be that of a higher one."]}, "notes": ["Octopus calculated a U, less its J, for each shell below, from its own orbitals and occupations by ACBN0, self-consistently in PBEsol, starting from the ground state's magnetic order, without spin–orbit coupling and with no atom moved.", "Hubbard U: Cr 3d 2.99, Zn 3d 9.74 and Se 4p 3.88 eV. No other shell gets one. A state counts towards a U by its share on that shell, so the U is smaller, often by half, where the shell's band mixes with another.", "The band edges were sought on the k-mesh, and at the ground state's own edges and nearest valleys.", "These electrons may settle in several states, and Octopus can't search for the lowest, so the gap may be that of a higher one."], "values": {"band_gap_by_ACBN0_in_eV": 0.43, "mean_U_of_the_most_electronegative_anion's_p_shell_by_ACBN0_in_eV": 3.9}, "structure": {"origin_choice": 2, "cell": {"a": 10.536}, "sites": [["Zn", "8a", 0.125, 0.125, 0.125], ["Cr", "16d", 0.5, 0.5, 0.5], ["Se", "32e", 0.2594, 0.2594, 0.2594]], "relaxed_in": "r²SCAN", "starting_structure": "a calculated one from the Materials Project"}, "notes_on_the_results": {"notes": ["Band gap: those U's give 0.43 eV (Quantum ESPRESSO, which checks it, gives 0.43 eV). In plain PBEsol, on the same structure, the gap is 0.07 eV.", "Moments in those shells, with the ground state's in atomic spheres after them: Cr 3d 3.24 (2.92) μB."]}, "run_times": {"this_calculation": ["Octopus, PBEsol ACBN0 self-consistent DFT+U ground state with a second run without U (14 atoms, 2×2×2 k-mesh, 44×44×44 real-space grid, spin-polarised): 62 min on 16 vCPUs (AMD EPYC)."]}}